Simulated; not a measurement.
{"formula": "La8SbP3Te4", "space_group": "R-3m", "property": "plasma frequency and Fermi velocity", "method": {"name": "r²SCAN+rVV10", "program": "The DFT code and BoltzTraP2 26.3.1", "known_error": "In our tests on 28 metals, its plasma frequencies missed the measured ones by 13% in the median and were mostly too high, most of all in the magnets Fe and FeSn, at 1.7 and 2.6 times the measured."}, "notes": ["BoltzTraP2 interpolated the bands from 891 irreducible k-points. The sums over the Fermi surface are at 300 K, without spin–orbit coupling. The plasma frequency is Drude's, unscreened. All electrons are taken to have one mean free path λ, which isn't calculated. Correlations that make electrons heavier are left out."], "structure": {"cell": {"a": 8.843, "c": 22.323}, "sites": [["La", "6c", 0, 0, 0.2613], ["La", "18h", 0.16, 0.84, 0.592], ["Sb", "3a", 0, 0, 0], ["P", "9e", 0.5, 0, 0], ["Te", "3b", 0, 0, 0.5], ["Te", "9d", 0.5, 0, 0.5]], "relaxed_in": "r²SCAN+rVV10", "starting_structure": "a calculated one from the Alexandria database"}, "values": {"plasma_frequency_eV": 2.87, "rms_fermi_velocity_1e5_m_per_s": 5.04, "resistivity_times_mean_free_path_1e-16_ohm_m2": 31.9, "lowest_plasma_frequency_eV": 2.34, "highest_plasma_frequency_eV": 3.1, "resistivity_times_mean_free_path_along_best_axis_1e-16_ohm_m2": 27.7, "resistivity_times_mean_free_path_along_worst_axis_1e-16_ohm_m2": 45.8}, "ground_state": {"method": "r²SCAN+rVV10", "program": "dft", "energy_above_hull_meV_per_atom": 16, "magnetic_order": "none"}, "notes_on_the_results": {"notes": ["The plasma frequency is 3.10 eV in the ab plane and 2.34 along c, with a root mean square of 2.87. On their own k-mesh, these sums have 0.39 states per eV and atom at the Fermi level.", "The resistivity times λ is 27.7 × 10⁻¹⁶ Ω m² in the ab plane and 45.8 along c, with a harmonic mean of 31.9."]}, "run_times": {"this_property": ["r²SCAN+rVV10 single point with band energies, 9 runs (16 atoms, 98 k-points): from 16 s (bands at 28 k-points) to 2.4 min (bands at 891 k-points) on 16 vCPUs (AMD EPYC), summing to 10 min.", "BoltzTraP2, band interpolation and Boltzmann transport, 5 runs (16 atoms, 5 bands): from 3 s (28 irreducible k-points) to 6 s (891 irreducible k-points) on 4 vCPUs (AMD EPYC), summing to 18 s.", "Together these used 2.7 vCPU-hours."]}}